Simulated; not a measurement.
{"property": "hyperfine couplings of a paramagnetic defect, as ESR and ENDOR would see them", "host": "β-Ga₂O₃", "formula": "Ga2O3", "defect": "Ge on a site of Ga next to N on a site of O", "symbol": "Ge_Ga–N_O", "charge": 1, "spin_S": "1/2", "lies_on": "site 1 of Ga's 2 kinds (4 O at a mean 1.84 Å in the crystal) and site 3 of O's 3 kinds (3 Ga at a mean 1.87 Å in the crystal)", "method": "Every coupling is calculated by DFT, and not measured, in the plane-wave PAW program VASP 6.6.1 (a patched build), with the tensors as in Szász, Hornos, Marsman and Gali (Phys. Rev. B 88, 075202). Each is under its method's name: the screened hybrid HSE06; DD-PBE0, an unscreened hybrid with a share of 1/ε∞ = 0.265 of exact exchange (with ε∞ from r²SCAN in our DFT code); the meta-GGA r²SCAN; or the GGA PBEsol. With less exact exchange a trapped carrier tends to spread further. The cell has 170 sites, on r²SCAN's lattice from our DFT code, with the Γ point alone, a cutoff of 405 eV and the PAW files Ga_d_GW, Ge_d_GW, N and O. The starting structure and the spin came from an earlier search over sites, shapes and spins, in r²SCAN and HSE06 in our DFT code. HSE06 relaxed it at that spin, aiming at forces under 0.05 eV/Å. Each method was then made self-consistent at that one structure and spin, from HSE06's orbitals. The contact term includes VASP's perturbative term for the core's polarisation at N and O, which VASP finds with a GGA's potential in every method. It leaves out the frozen core's polarisation at Ga and Ge. The calculation is scalar-relativistic, with no spin–orbit coupling, and so has no g shift and no orbital term. It has no vibrations either. Nuclear spins, moments and abundances are from EasySpin's table, after Stone (IAEA INDC(NDS)-0658 and 0650).", "lab_check": "For nuclei other than transition-metal guests' own, the method passed its check against 73 measured couplings of 45 centres: HSE06's median error in a coupling's size was 7%, with 65 within 30%. DD-PBE0's was 7%, r²SCAN's 10% and PBEsol's 19%. HSE06's median error in 16 measured quadrupole couplings' sizes was 8%, and 58 of 71 centres had the point group of their source's model. Signs weren't checked, and many of the measured values were read from abstracts or from others' tables. Another 8 measured centres have no finished calculation.", "known_error": "In tests in HSE06 on a few centres, the largest coupling of the atom with the most spin changed by up to 7% in a cell twice as large (5 centres, in SiC, AlN, Si₃N₄ and HfO₂), by up to 3% with a higher cutoff and finer grids (9 centres), and by under 1% when relaxed further (10). In the first two of those tests, weaker couplings changed by up to 11% and 6%. All of those were at the Γ point. For five more centres in smaller cells of InGaZnO₄, In₂O₃ and ZnO, three of them at a mean-value point, the higher cutoff and finer grids changed none by over 4%. In narrower gaps the spin reaches further, and the errors are larger: for Se⁺ in Si, in PBEsol, 512 sites on a mesh changed the nearest Si's coupling by about 20%, and a weaker one by over a factor of two. Each PAW file was tested on a few small radicals or free ions, against all-electron X2C in PySCF in the same functional, with the coupling's operator by our own code. Each isotope below has VASP's error in a for the worst test with s-like spin, and for the worst with pure p or d spin, whose a comes from polarisation alone, where there was such a test. Those errors are percentages of the all-electron HSE06 value, and a positive one lies on the side away from zero. With p or d spin, much of r²SCAN's and PBEsol's difference from HSE06 in a is this error in the core's treatment, so b and the atoms' spins compare the functionals more fairly. The field gradients weren't tested in that way. Quadrupole couplings of B, Zn, Ga, Ge and In may be somewhat off. Searching 61 defects again, with three times the random moves, found a lower state at 7 of their 183 stable charges (4%).", "definitions": "Couplings are for H = S·A·I, with the state's whole spin S, and include the sign of the isotope's magnetic moment. The isotropic part a is the contact term. The axial part b is half of the dipolar principal value of largest size, so an axial tensor has a + 2b along its axis and a − b across it. At g = 2, 28.0 MHz splits a line by 1 mT. Vzz is the electric field gradient's principal value of largest size, and η is |Vxx − Vyy|/|Vzz|. In the methods other than HSE06, b and Vzz are from the principal values whose axes lie nearest to HSE06's. An atom's spin is the net spin, in electrons, of all the space that is nearer to it than to any other atom, so a vacancy's is shared among its neighbours. The parts by angular momentum are those within its PAW sphere, which misses much of a diffuse orbital and can take in some of a neighbour's. Places are in Å from the defect's middle. They and the axes are in the Cartesian frame of the primitive cell below. A small v is a vacancy.", "structure_in_HSE06": {"in_words": "One Ge lies on a 4-fold site of Ga, with 3 O at 1.76 to 1.77 Å and 1 N at 1.83 Å. One N lies on a 3-fold site of O, with 1 Ge at 1.83 Å and 2 Ga at 1.91 to 2.01 Å. Those two atoms are 1.83 Å apart.", "atoms_as_element_x_y_z_spin": ["Ge -0.49 0.75 -0.15 0.00", "N 0.49 -0.75 0.15 0.87", "O -0.94 0.74 -1.85 0.01", "O 0.45 2.22 0.12 0.00", "O -1.78 0.75 1.07 0.01", "Ga -0.52 -2.35 -0.16 0.00", "Ga 2.48 -0.79 0.48 -0.01", "O -0.05 -0.79 2.75 0.06"]}, "spin_on_all_atoms_by_element": {"HSE06": {"Ga": -0.01, "Ge": 0.0, "N": 0.87, "O": 0.15}, "DD-PBE0": {"Ga": -0.01, "Ge": 0.0, "N": 0.87, "O": 0.14}, "r²SCAN": {"Ga": -0.02, "Ge": 0.0, "N": 0.84, "O": 0.18}, "PBEsol": {"Ga": -0.01, "Ge": 0.0, "N": 0.75, "O": 0.26}}, "isotopes": {"¹⁴N": {"I": "1", "γ/2π_MHz/T": 3.078, "Q_barn": 0.02044, "natural_abundance_percent": 99.632, "tests_on_radicals": {"with s-like spin": {"all_electron_a_in_HSE06_MHz": 127, "VASP's_error_percent": {"HSE06": 2, "r²SCAN": 13, "PBEsol": 5}}, "with pure p spin": {"all_electron_a_in_HSE06_MHz": 26.2, "VASP's_error_percent": {"HSE06": 6, "r²SCAN": 67, "PBEsol": 22}}, "VASP's_error_in_b_in_HSE06_percent": 3}}, "⁷³Ge": {"I": "9/2", "γ/2π_MHz/T": -1.49, "Q_barn": -0.19, "natural_abundance_percent": 7.73, "tests_on_radicals": {"with s-like spin": {"all_electron_a_in_HSE06_MHz": -209, "VASP's_error_percent": {"HSE06": -3, "r²SCAN": -4, "PBEsol": 0}}, "with pure p spin": {"all_electron_a_in_HSE06_MHz": -60.2, "VASP's_error_percent": {"HSE06": -12, "r²SCAN": -18, "PBEsol": 1}}, "VASP's_error_in_b_in_HSE06_percent": -1}}, "⁶⁹Ga": {"I": "3/2", "γ/2π_MHz/T": 10.248, "Q_barn": 0.171, "natural_abundance_percent": 60.108, "tests_on_radicals": {"with s-like spin": {"all_electron_a_in_HSE06_MHz": 1783, "VASP's_error_percent": {"HSE06": -1, "r²SCAN": -3, "PBEsol": 0}}, "with pure p spin": {"all_electron_a_in_HSE06_MHz": -310, "VASP's_error_percent": {"HSE06": 22, "r²SCAN": 31, "PBEsol": 5}}, "VASP's_error_in_b_in_HSE06_percent": -2}}, "¹⁷O": {"I": "5/2", "γ/2π_MHz/T": -5.774, "Q_barn": -0.0256, "natural_abundance_percent": 0.038, "tests_on_radicals": {"with s-like spin": {"all_electron_a_in_HSE06_MHz": -275, "VASP's_error_percent": {"HSE06": 3, "r²SCAN": 15, "PBEsol": 6}}, "with pure p spin": {"all_electron_a_in_HSE06_MHz": -58.8, "VASP's_error_percent": {"HSE06": 5, "r²SCAN": 69, "PBEsol": 19}}, "VASP's_error_in_b_in_HSE06_percent": 2}}}, "about_the_shells": "No symmetry was imposed on the runs. The approximate point group has those of the crystal's operations that keep the nearby atoms within 0.07 Å (0.2 Å in a flexible network, if its bonds match), and the main spins and their couplings within 15%, in HSE06 or on a mesh if one was run. Spins and tensors are averaged over it, since the supercell and its k-point often have less symmetry than the defect. Where they split like nuclei by more than that, the group found is too low. A shell is the nuclei of one element that lie about as far from the defect's middle and whose principal values match within about 5% of the largest, by symmetry or by chance. Its values are their mean, and its place, neighbours and axis are those of one of them. Only the defect's own atoms, those with the most spin and the most strongly coupled are given, and none that lies nearly as close to the defect's image in the next cell. The values are for one frozen structure, whose spin can be gathered on fewer atoms than ESR finds. A real centre that hops or tunnels between like distortions shows their average, and one on another of the host's sites may differ.", "approximate_point_group": "C1", "shells": [{"nucleus": "¹⁴N", "count": 1, "role": "the defect's own and the one with the most spin in HSE06", "place_Å": "0.49 -0.75 0.15", "neighbours": "1 Ge at 1.83 Å and 2 Ga at 1.91 to 2.01 Å", "spin_on_each_atom": {"HSE06": 0.867, "DD-PBE0": 0.872, "r²SCAN": 0.841, "PBEsol": 0.753}, "spin_in_its_sphere_in_HSE06": {"s": 0.023, "p": 0.569}, "isotropic_a_MHz": {"HSE06": 34.4, "DD-PBE0": 34.8, "r²SCAN": 60.9, "PBEsol": 24.5}, "core's_part_of_a_in_HSE06_MHz": -41.8, "axial_b_MHz": {"HSE06": 41.2, "DD-PBE0": 41.4, "r²SCAN": 40.6, "PBEsol": 35.9}, "principal_values_in_HSE06_MHz": [117, -6.87, -6.73], "axis_of_b_in_HSE06": "-0.24 0.00 0.97", "quadrupole_coupling_eQVzz/h_MHz": {"HSE06": 3.75, "DD-PBE0": 3.8, "r²SCAN": 3.48, "PBEsol": 2.79}, "η_in_HSE06": 0.53}, {"nucleus": "⁷³Ge", "count": 1, "role": "the defect's own", "place_Å": "-0.49 0.75 -0.15", "from_the_nearest_atom_with_the_most_spin_Å": 1.83, "neighbours": "3 O at 1.76 to 1.77 Å and 1 N at 1.83 Å", "spin_on_each_atom": {"HSE06": -0.001, "DD-PBE0": -0.001, "r²SCAN": -0.003, "PBEsol": 0.001}, "spin_in_its_sphere_in_HSE06": {"s": -0.006, "p": -0.011, "d": 0.008}, "isotropic_a_MHz": {"HSE06": 20.6, "DD-PBE0": 20.8, "r²SCAN": 19.5, "PBEsol": 17.9}, "axial_b_MHz": {"HSE06": 0.52, "DD-PBE0": 0.54, "r²SCAN": 0.59, "PBEsol": 0.4}, "principal_values_in_HSE06_MHz": [21.6, 20.4, 19.7], "axis_of_b_in_HSE06": "-0.47 0.86 -0.21", "quadrupole_coupling_eQVzz/h_MHz": {"HSE06": -21.3, "DD-PBE0": -21.3, "r²SCAN": -21.1, "PBEsol": -21.4}, "η_in_HSE06": 0.29}, {"nucleus": "⁶⁹Ga", "count": 1, "place_Å": "-0.52 -2.35 -0.16", "from_the_nearest_atom_with_the_most_spin_Å": 1.91, "neighbours": "3 O at 1.83 to 1.86 Å and 1 N at 1.91 Å", "spin_on_each_atom": {"HSE06": -0.003, "DD-PBE0": -0.003, "r²SCAN": -0.005, "PBEsol": -0.001}, "spin_in_its_sphere_in_HSE06": {"s": -0.006, "p": -0.01, "d": 0.007}, "isotropic_a_MHz": {"HSE06": -103, "DD-PBE0": -103, "r²SCAN": -107, "PBEsol": -91.1}, "axial_b_MHz": {"HSE06": 2.22, "DD-PBE0": 2.26, "r²SCAN": 2.39, "PBEsol": 2.06}, "principal_values_in_HSE06_MHz": [-107, -103, -98.5], "axis_of_b_in_HSE06": "-0.29 -0.05 0.95", "quadrupole_coupling_eQVzz/h_MHz": {"HSE06": 16.8, "DD-PBE0": 16.9, "r²SCAN": 16.5, "PBEsol": 16.7}, "η_in_HSE06": 0.44}, {"nucleus": "⁶⁹Ga", "count": 1, "place_Å": "2.48 -0.79 0.48", "from_the_nearest_atom_with_the_most_spin_Å": 2.01, "neighbours": "5 O at 1.94 to 2.09 Å and 1 N at 2.01 Å", "spin_on_each_atom": {"HSE06": -0.005, "DD-PBE0": -0.005, "r²SCAN": -0.007, "PBEsol": -0.004}, "spin_in_its_sphere_in_HSE06": {"s": -0.005, "p": -0.007, "d": 0.002}, "isotropic_a_MHz": {"HSE06": -80.5, "DD-PBE0": -80.8, "r²SCAN": -82.4, "PBEsol": -73.2}, "axial_b_MHz": {"HSE06": -1.34, "DD-PBE0": -1.38, "r²SCAN": -1.64, "PBEsol": -0.96}, "principal_values_in_HSE06_MHz": [-83.2, -80.4, -78.0], "quadrupole_coupling_eQVzz/h_MHz": {"HSE06": 15.2, "DD-PBE0": 15.3, "r²SCAN": 15.0, "PBEsol": 15.1}, "η_in_HSE06": 0.55}, {"nucleus": "¹⁷O", "count": 1, "place_Å": "-0.05 -0.79 2.75", "from_the_nearest_atom_with_the_most_spin_Å": 2.66, "neighbours": "3 Ga at 1.85 to 1.95 Å", "spin_on_each_atom": {"HSE06": 0.062, "DD-PBE0": 0.061, "r²SCAN": 0.075, "PBEsol": 0.103}, "spin_in_its_sphere_in_HSE06": {"s": 0.003, "p": 0.055}, "isotropic_a_MHz": {"HSE06": -22.0, "DD-PBE0": -22.2, "r²SCAN": -25.4, "PBEsol": -18.7}, "core's_part_of_a_in_HSE06_MHz": 9.18, "axial_b_MHz": {"HSE06": -11.1, "DD-PBE0": -10.9, "r²SCAN": -13.1, "PBEsol": -16.9}, "principal_values_in_HSE06_MHz": [-44.3, -10.9, -10.9], "axis_of_b_in_HSE06": "-0.22 -0.02 0.98", "quadrupole_coupling_eQVzz/h_MHz": {"HSE06": 5.25, "DD-PBE0": 5.28, "r²SCAN": 4.9, "PBEsol": 4.45}, "η_in_HSE06": 0.08}, {"nucleus": "¹⁷O", "count": 1, "place_Å": "1.29 -0.79 -2.67", "from_the_nearest_atom_with_the_most_spin_Å": 2.93, "neighbours": "3 Ga at 1.84 to 1.94 Å", "spin_on_each_atom": {"HSE06": 0.026, "DD-PBE0": 0.026, "r²SCAN": 0.033, "PBEsol": 0.046}, "spin_in_its_sphere_in_HSE06": {"s": 0.001, "p": 0.023}, "isotropic_a_MHz": {"HSE06": -4.54, "DD-PBE0": -4.62, "r²SCAN": -5.85, "PBEsol": -2.78}, "core's_part_of_a_in_HSE06_MHz": 3.95, "axial_b_MHz": {"HSE06": -4.91, "DD-PBE0": -4.81, "r²SCAN": -6.02, "PBEsol": -7.65}, "principal_values_in_HSE06_MHz": [-14.4, 0.38, 0.37], "axis_of_b_in_HSE06": "-0.25 0.02 0.97", "quadrupole_coupling_eQVzz/h_MHz": {"HSE06": 6.16, "DD-PBE0": 6.16, "r²SCAN": 5.91, "PBEsol": 5.78}, "η_in_HSE06": 0.1}, {"nucleus": "⁶⁹Ga", "count": 1, "place_Å": "0.92 0.74 3.17", "from_the_nearest_atom_with_the_most_spin_Å": 3.39, "neighbours": "4 O at 1.82 to 1.87 Å", "spin_on_each_atom": {"HSE06": -0.001, "DD-PBE0": -0.001, "r²SCAN": -0.001, "PBEsol": -0.001}, "spin_in_its_sphere_in_HSE06": {"p": -0.001}, "isotropic_a_MHz": {"HSE06": -7.79, "DD-PBE0": -7.6, "r²SCAN": -10.0, "PBEsol": -11.8}, "axial_b_MHz": {"HSE06": 0.4, "DD-PBE0": 0.4, "r²SCAN": 0.45, "PBEsol": 0.49}, "principal_values_in_HSE06_MHz": [-8.23, -8.16, -6.99], "axis_of_b_in_HSE06": "-0.06 0.36 0.93", "quadrupole_coupling_eQVzz/h_MHz": {"HSE06": -16.7, "DD-PBE0": -16.7, "r²SCAN": -16.4, "PBEsol": -16.5}, "η_in_HSE06": 0.89}, {"nucleus": "⁶⁹Ga", "count": 1, "place_Å": "0.92 -2.32 3.16", "from_the_nearest_atom_with_the_most_spin_Å": 3.42, "neighbours": "4 O at 1.83 to 1.86 Å", "spin_on_each_atom": {"HSE06": -0.001, "DD-PBE0": -0.001, "r²SCAN": -0.001, "PBEsol": -0.001}, "spin_in_its_sphere_in_HSE06": {"p": -0.001}, "isotropic_a_MHz": {"HSE06": -7.35, "DD-PBE0": -7.17, "r²SCAN": -9.49, "PBEsol": -10.9}, "axial_b_MHz": {"HSE06": 0.39, "DD-PBE0": 0.39, "r²SCAN": 0.44, "PBEsol": 0.48}, "principal_values_in_HSE06_MHz": [-7.78, -7.7, -6.58], "axis_of_b_in_HSE06": "-0.08 -0.35 0.93", "quadrupole_coupling_eQVzz/h_MHz": {"HSE06": -16.4, "DD-PBE0": -16.4, "r²SCAN": -16.1, "PBEsol": -16.2}, "η_in_HSE06": 0.98}], "agreement_between_methods": {"about": "Each is against HSE06. The overlap is 1 − Σ|s − s′|/Σ(|s| + |s′|) over all atoms, and is 1 where their spins are the same. The counts and the mean are over the shells above that have a principal value of 5 MHz or more in HSE06, and the mean is of the changes' sizes, in the principal value whose axis lies nearest to that of HSE06's largest. DD-PBE0 has nearly HSE06's share of exact exchange in this host, so their agreement is little test.", "DD-PBE0": {"overlap_of_the_atoms'_spins": 1.0, "shells_with_the_same_sign_of_a": "8 of 8", "same_strongest_shell": true, "mean_change_in_the_largest_principal_value_percent": 1}, "r²SCAN": {"overlap_of_the_atoms'_spins": 0.97, "shells_with_the_same_sign_of_a": "8 of 8", "same_strongest_shell": true, "mean_change_in_the_largest_principal_value_percent": 16}, "PBEsol": {"overlap_of_the_atoms'_spins": 0.89, "shells_with_the_same_sign_of_a": "8 of 8", "same_strongest_shell": true, "mean_change_in_the_largest_principal_value_percent": 24}}, "host_crystal": {"space_group": "C2/m", "primitive_cell_Å": ["0.0000 3.0398 0.0000", "-1.3888 0.0000 5.6410", "6.1283 -1.5199 0.0022"], "supercell_matrix": [[-2, -2, -1], [-4, 1, 0], [1, -1, -2]], "nearest_image_Å": 12.6}, "run_times": ["a rough start in PBEsol or PBEsol+U, an HSE06 relaxation, and the couplings in HSE06 and then in the three other methods, in VASP (170 atoms): 5,227 s on 32 vCPUs (AMD EPYC)."]}